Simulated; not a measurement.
{"formula": "EuVO2(SeO3)2", "space_group": "P-1", "property": "band gap", "method": {"name": "HSE06, without phonons or spin–orbit coupling", "program": "dft", "known_error": "We have no test on trivalent europium, whose empty 4f level may set the gap, and in our tests on three chalcogenides of divalent europium, whose gaps start from 4f levels, HSE06 was 1 to 1.5 eV narrower than the measured gap."}, "notes": ["The least direct gap is taken within one spin.", "HSE06 with spin–orbit coupling isn't set up here for magnets.", "Spin–orbit coupling, which is left out, splits a partly filled f shell, and may change this gap markedly.", "Coordinates of k are in the reciprocal axes of the conventional cell.", "The remaining notes are on the crystal's structure and ground state.", "r²SCAN puts Eu's filled 4f levels too high, which narrows the gap of a compound of divalent Eu or closes it, and its volume can be 5% too small. It also binds trivalent Eu too weakly, by about 0.6 eV for each Eu atom beyond its usual error, in our test against measurement.", "r²SCAN can choose the wrong magnetic order, or give one to a crystal that really has none."], "caution": "The crystal's structure or ground state is in some doubt; see the notes after the results.", "structure": {"cell": {"a": 6.766, "b": 7.085, "c": 13.534, "alpha": 89.16, "beta": 89.13, "gamma": 89.83}, "sites": [["Eu", "2i", 0.0765, 0.2493, 0.4315], ["Eu", "2i", 0.3765, 0.7536, 0.3631], ["V", "2i", 0.3665, 0.4658, 0.8844], ["V", "2i", 0.3892, 0.9827, 0.8833], ["Se", "2i", 0.0282, 0.2432, 0.1494], ["Se", "2i", 0.1057, 0.2419, 0.6607], ["Se", "2i", 0.2093, 0.7473, 0.0915], ["Se", "2i", 0.4518, 0.7449, 0.638], ["O", "2i", 0.0247, 0.5798, 0.396], ["O", "2i", 0.0251, 0.7545, 0.7302], ["O", "2i", 0.0339, 0.9224, 0.4008], ["O", "2i", 0.1021, 0.564, 0.8944], ["O", "2i", 0.1069, 0.9466, 0.8913], ["O", "2i", 0.2086, 0.7552, 0.2143], ["O", "2i", 0.2918, 0.746, 0.5419], ["O", "2i", 0.3011, 0.2405, 0.5804], ["O", "2i", 0.3038, 0.2507, 0.9259], ["O", "2i", 0.3613, 0.9384, 0.0594], ["O", "2i", 0.3631, 0.5554, 0.068], ["O", "2i", 0.3821, 0.0811, 0.3941], ["O", "2i", 0.3823, 0.4288, 0.3936], ["O", "2i", 0.406, 0.4316, 0.7672], ["O", "2i", 0.4254, 0.0516, 0.7694], ["O", "2i", 0.4338, 0.7499, 0.8818]], "relaxed_in": "r²SCAN", "starting_structure": "a measured one from the Crystallography Open Database"}, "values": {"band_gap_eV": 2.53, "gap_type": "indirect, but nearly direct", "valence_top_at": "zone-boundary point k = (0, 0, 0.5)", "conduction_bottom_at": "zone-boundary point k = (0.5, 0.5, 0)", "least_direct_gap_eV": 2.56, "least_direct_gap_at": "zone-boundary point k = (0, 0, 0.5)", "band_gap_with_spin_orbit_eV": null}, "ground_state": {"method": "r²SCAN", "program": "dft", "energy_above_hull_meV_per_atom": 0, "band_gap_eV": 0.3, "magnetic_order": "ferromagnetic", "kind_of_order_is_decided_in_this_method": false}, "notes_on_the_results": {"notes": ["Both edges belong to the majority spin.", "The remaining notes are on the crystal's structure and ground state.", "The crystal's relaxation began in space group P2_1/m with 48 atoms in the primitive cell, and didn't keep that symmetry.", "Its Eu has a moment of about 6 μB, which marks it as trivalent, or nearly so. The real trivalent ion has no moment in its ground state, since its orbital moment, which is left out here, cancels its spin. r²SCAN also puts its one empty majority-spin 4f level at or just above the Fermi level, which closes any real gap or makes it far too narrow.", "The magnetic order is undecided, since an order that lay near or below parallel spins in rougher runs has no final run on this structure."]}, "run_times": {"this_property": ["HSE06 single point with band energies (48 atoms, 12 k-points, bands at 7 k-points, spin-polarised): 1.7 min on 32 vCPUs (AMD EPYC)."]}}